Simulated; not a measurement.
{"formula": "Ga4SnSb2Te", "space_group": "I-42m", "property": "band gap under pressure", "method": {"name": "r²SCAN+rVV10, from cells of slightly less and more volume with the shape and atoms relaxed, at 0 K", "program": "dft", "known_error": "In our tests of r²SCAN on nine mostly stiff crystals without moments, the gap's dE/d ln V was on average 1.0 eV from the measured one and its dE/dP 7 meV per GPa, though a soft crystal's error per GPa can be many times that."}, "notes": ["The remaining notes are on the crystal's structure and ground state.", "The ground state's two gaps alone don't show whether spin–orbit coupling has inverted the bands.", "Without spin–orbit coupling, a narrow gap in r²SCAN+rVV10 of a compound of Sb, Te, Hg or Tl can be too wide as well as too narrow.", "With spin–orbit coupling a gap in r²SCAN+rVV10 is usually too narrow, unless the bands are inverted, so it needn't be nearer the real one than the gap without."], "caution": "Some of these results are doubtful; see the notes after them.", "values": {"gap_slope_with_pressure_meV_per_GPa": 134, "gap_slope_with_log_volume_eV": -6.85, "least_direct_gap_slope_with_log_volume_eV": -6.85, "hydrostatic_bulk_modulus_GPa": 51.1}, "structure": {"cell": {"a": 6.131, "c": 12.32}, "sites": [["Ga", "8i", 0.2408, 0.2408, 0.1265], ["Sn", "2a", 0, 0, 0], ["Sb", "4d", 0, 0.5, 0.25], ["Te", "2b", 0, 0, 0.5]], "relaxed_in": "r²SCAN+rVV10", "starting_structure": "a calculated one from the Alexandria database"}, "ground_state": {"method": "r²SCAN+rVV10", "program": "dft", "energy_above_hull_meV_per_atom": 21, "band_gap_eV": 0.46, "band_gap_with_spin_orbit_eV": 0.26, "magnetic_order": "none"}, "notes_on_the_results": {"notes": ["With 2% less and more volume (steps of 0.02 in ln V), and the shape and atoms relaxed, the pressure changes by +1.07 and −0.97 GPa, which is a bulk modulus of 51.1 GPa. Each 1% of volume changes a by 0.33% and c by 0.33%.", "The r²SCAN+rVV10 gap changes by +139 meV when squeezed and by −135 meV when stretched, so dE/d ln V is −6.85 eV and dE/dP is 134.1 meV per GPa.", "The gap stays direct, so the least direct gap has nearly the same slope.", "Spin–orbit coupling may invert the bands, and these values, which leave it out, could then be far off."]}, "run_times": {"this_property": ["r²SCAN+rVV10 relaxation in a fixed cell, 5 runs (8 atoms, 200 k-points): from 7 s to 10 s (both of those: 2 steps) on 16 vCPUs (AMD EPYC), summing to 42 s.", "r²SCAN+rVV10 single point with band energies, 3 runs (8 atoms, 5×5×5 k-mesh, bands at 31 k-points): 18 to 39 s each on 4 vCPUs, summing to 77 s.", "Together these used 16 vCPU-minutes."]}}